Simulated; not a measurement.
{"formula": "CsRb2Ge2Cl7", "space_group": "C2/m", "property": "electric field gradients and quadrupole couplings", "method": {"name": "r²SCAN+rVV10", "program": "dft", "known_error": "In our tests on 74 crystals, 83 quadrupole couplings of various elements lay typically 10% from the measured ones, and within 25% four times in five, though small ones can be far off."}, "notes": ["The gradients are for atoms at rest. Vzz is the tensor's principal value of largest size. A coupling is the size of eQVzz/h, for the isotope's tabulated quadrupole moment Q (Stone, IAEA, INDC(NDS)-0833, 2021). A site's number counts its element's sites in the structure's order.", "The remaining notes are on the crystal's structure and ground state.", "The gap of a halide in r²SCAN+rVV10 is typically 25 to 35% too narrow, by our tests."], "values": {"sites": {"Cs": {"Vzz_1e21_V_per_m2": 2.37, "asymmetry": 0.1, "isotope": "133Cs", "quadrupole_coupling_size_MHz": 0.197, "highest_NQR_line_MHz": 0.042}, "Rb": {"Vzz_1e21_V_per_m2": -1.86, "asymmetry": 0.04, "isotope": "87Rb", "quadrupole_coupling_size_MHz": 6.0, "highest_NQR_line_MHz": 3.0}, "Ge": {"Vzz_1e21_V_per_m2": -4.09, "asymmetry": 0.56, "isotope": "73Ge", "quadrupole_coupling_size_MHz": 19.4, "highest_NQR_line_MHz": 3.15}, "Cl1": {"Vzz_1e21_V_per_m2": 10.1, "asymmetry": 0.01, "Vzz_axis": "towards a neighbouring Ge", "isotope": "35Cl", "quadrupole_coupling_size_MHz": 19.9, "highest_NQR_line_MHz": 9.95}, "Cl2": {"Vzz_1e21_V_per_m2": 7.5, "asymmetry": 0.01, "Vzz_axis": "towards a neighbouring Ge", "isotope": "35Cl", "quadrupole_coupling_size_MHz": 14.8, "highest_NQR_line_MHz": 7.41}, "Cl3": {"Vzz_1e21_V_per_m2": 12.8, "asymmetry": 0.09, "Vzz_axis": "towards a neighbouring Ge", "isotope": "35Cl", "quadrupole_coupling_size_MHz": 25.3, "highest_NQR_line_MHz": 12.6}}}, "structure": {"cell": {"a": 7.433, "b": 7.479, "c": 13.869, "beta": 105.89}, "sites": [["Cs", "2a", 0, 0, 0], ["Rb", "4i", 0.1854, 0, 0.3624], ["Ge", "4i", 0.4035, 0, 0.7964], ["Cl", "2b", 0, 0.5, 0], ["Cl", "4i", 0.3044, 0, 0.6032], ["Cl", "8j", 0.1283, 0.267, 0.8005]], "relaxed_in": "r²SCAN+rVV10", "starting_structure": "a calculated one from the Alexandria database"}, "ground_state": {"method": "r²SCAN+rVV10", "program": "dft", "energy_above_hull_meV_per_atom": 22, "magnetic_order": "none"}, "notes_on_the_results": {"notes": ["By Löwdin's projections, Cl1's p orbital along the axis of Vzz holds 1.68 electrons, and the two across it 1.88 each on average; Cl2's p orbital along the axis of Vzz holds 1.75 electrons, and the two across it 1.94 each on average; Cl3's p orbital along the axis of Vzz holds 1.62 electrons, and the two across it 1.91 each on average. These counts move charge from anions to cations, so they compare only between sites with like neighbours, and to about 0.03 electron. In our tests such counts followed large changes of a gradient, but not always those of about 10%."]}, "run_times": {"this_property": ["r²SCAN+rVV10 single point with electric field gradients (12 atoms, 120 k-points): 12 s on 16 vCPUs (Intel Xeon).", "r²SCAN+rVV10 single point (12 atoms, 120 k-points): 14 s on 16 vCPUs (Intel Xeon).", "Together these used 6.9 vCPU-minutes."]}}